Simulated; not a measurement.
{"material": "amorphous SiO₂/largely crystalline HfO₂ with an oxide layer of 50% C and 50% Ca", "family": "dipole layers between amorphous silica and largely crystalline hafnia", "design": {"dopant": "C", "codopant": "Ca", "share": 50}, "added_cations_1e14_per_cm2": {"C": 3.63, "Ca": 3.63}, "method": "Learned potentials made this structure. NEP89 quenched the two films, and PET-MAD relaxed them, and then, with every mass set to 25 u, melted the middle of the stack at 5000 K, held it at 3200 K for 4.5 ps, cooled it to 1400 K in 9 ps and then to 100 K, and relaxed it. r²SCAN at 500 eV (PAW, Γ point, dipole correction) then relaxed it for up to 12 steps, towards 0.12 eV/Å. Atoms tagged 0 stayed where the potentials put them, and those tagged 2 moved as one body. The undoped stacks' and crystalline oxides' values were calculated beforehand in the DFT code, with the same PAW files. A threshold shift is the vacuum step of a blank, which is the same stack with a layer of HfO₂, less this stack's. In trials with C alone, no chain of bonds joined the silica to the hafnia in 12 of 16 cells. The shift of such a cell is that of two separate faces with the oxide between them, and not of a bonded gate stack. About half of the carbon was free CO₂.", "check_against_measurements": "This method missed its check: for six elements, differences between mean shifts were 0.32 V off, where 0.25 was allowed and predicting no change gives 0.44. That supports a large change's direction, and not its size. The other quantities are unchecked. No measured shift was compared for C. No measured shift was compared for Ca.", "limits": "There is no silicon channel, gate metal or fixed charge, and the layer was put at the interface by hand. The potentials have no explicit long-range electrostatics. PET-MAD's energies favour large dipoles more than r²SCAN's do, so it probably exaggerates differences between layers. The slab's free faces can set its gap. The melt's height is fixed by an assumed volume for each oxide, which the added thickness mostly repeats.", "note": "This is one small glass. Its step scatters from glass to glass by 0.6 to 1.2 V, depending on the layer, so only the mean of many is a prediction. A state's shares are as the DFT code divides it among the atoms, and another division would give other shares.", "zero_of_the_shifts": "The blank only adds HfO₂ to HfO₂, which should shift nothing, yet its vacuum step lies 0.26 ± 0.05 V from that of the stack with no layer, for an unknown cause. So the zero of these shifts is unsure by about that much, and those from the blank were mostly more negative than the measured ones.", "threshold_shift_of_all_cells_V": {"mean": -0.777, "standard_error": 0.092, "cells": 124, "mean_from_the_stack_with_no_layer": -0.517}, "r2SCAN": {"vacuum_step_hafnia_less_silica_eV": -0.934, "slab_gap_eV": 4.5, "highest_filled_state_shares": {"O": 0.95, "Si": 0.0, "Hf": 0.05, "Ca": 0.0, "C": 0.0}, "lowest_empty_state_shares": {"O": 0.6, "Si": 0.06, "Hf": 0.13, "Ca": 0.14, "C": 0.07}, "threshold_shift_V": -0.435, "largest_force_left_eV_per_angstrom": 0.315, "dopants": {"C": {"effective_coordination_number": 2.23, "oxygen_bond_angstrom": 1.191, "share_of_its_oxygens_on_Si": 0.11, "share_of_its_oxygens_on_Hf": 0.22}, "Ca": {"effective_coordination_number": 4.7, "oxygen_bond_angstrom": 2.34, "share_of_its_oxygens_on_Si": 0.53, "share_of_its_oxygens_on_Hf": 0.24}}, "Si_O_Si_bridges": 46, "oxygens_on_one_Si": 5, "O_O_bonds": 0}, "structure_from_the_learned_potentials": {"cell_angstrom": [10.5, 10.5, 29.0], "elements": "O O Si O O O O Si Si O O Si O O O Si O O Si Si Si O O Si O O O Si O O Si Si O O O O O Si Si O O O Si Si O O Si O O Si O O O O O O O O O Si O Si Si O O O O Si Si O O Si Hf O O O Hf Hf O O O Hf O Hf O Hf Hf O O Hf Hf O O O O Hf O O O O Hf Hf O Hf Hf O O O O O O O O O Hf Hf Hf Hf O O O O O Hf O O Hf O O O O Hf O O O Hf Hf O O O Hf O O O Ca O O Ca C O O C O O O O O O C O Ca Ca C O", "tags": "10001011101011000110110111110011001110110101000100010101111001010000100011221212111121222222212221121212211211221112122212211111111212221122122111111111111111111111", "positions_angstrom": [[8.484, 1.85, 10.97], [0.514, 7.755, 7.81], [7.578, 5.099, 5.849], [5.448, 2.96, 7.203], [0.058, 0.531, 10.89], [6.96, 9.418, 5.632], [9.186, 6.275, 13.103], [9.648, 4.358, 10.316], [3.402, 0.108, 9.281], [1.35, 4.02, 5.264], [1.327, 9.524, 12.573], [0.034, 3.964, 6.249], [10.278, 3.023, 9.598], [4.089, 9.26, 12.685], [3.249, 5.728, 5.495], [6.077, 6.374, 8.103], [7.47, 6.648, 5.275], [9.95, 5.804, 9.609], [9.672, 1.516, 9.92], [3.808, 7.034, 6.259], [7.152, 2.967, 11.222], [8.042, 4.249, 10.489], [5.039, 7.69, 5.43], [7.536, 9.214, 11.756], [1.211, 6.51, 11.85], [7.328, 9.986, 10.38], [6.173, 1.886, 10.273], [4.932, 4.999, 10.422], [6.71, 7.757, 7.536], [0.316, 5.029, 7.44], [6.248, 0.404, 9.558], [2.738, 9.452, 11.748], [4.504, 6.445, 7.633], [2.979, 3.756, 7.336], [7.453, 3.138, 12.84], [2.794, 0.26, 10.791], [7.643, 5.943, 16.086], [4.164, 3.02, 8.16], [0.114, 5.719, 12.734], [9.117, 9.082, 12.067], [4.05, 3.232, 5.012], [1.962, 6.166, 9.276], [5.555, 2.891, 5.597], [10.349, 10.201, 12.29], [9.461, 0.794, 8.443], [3.743, 1.508, 8.568], [9.966, 0.881, 6.913], [4.881, 10.009, 9.606], [0.534, 10.145, 6.601], [2.902, 4.169, 5.745], [2.411, 9.718, 8.34], [5.938, 6.062, 9.674], [6.595, 4.036, 5.085], [5.799, 4.167, 11.475], [0.008, 2.388, 6.637], [6.732, 9.777, 13.158], [5.769, 7.066, 18.197], [3.742, 5.805, 11.19], [2.76, 8.192, 10.744], [0.559, 6.25, 8.451], [9.084, 4.483, 5.683], [5.525, 8.546, 13.016], [1.488, 8.949, 7.254], [4.29, 3.946, 9.433], [8.576, 0.774, 6.103], [6.12, 1.372, 5.422], [6.996, 5.216, 7.384], [7.029, 0.372, 6.358], [2.404, 6.624, 10.766], [2.605, 8.134, 6.369], [6.599, 0.377, 7.982], [6.583, 7.89, 5.911], [1.708, 1.973, 18.701], [2.985, 8.992, 20.325], [6.508, 5.521, 23.98], [1.589, 0.273, 22.174], [4.341, 3.797, 19.823], [2.7, 9.02, 22.456], [8.224, 5.502, 20.34], [9.366, 3.772, 21.975], [5.488, 2.059, 20.173], [1.582, 5.399, 18.469], [2.304, 2.392, 16.028], [9.626, 3.717, 19.849], [4.065, 2.023, 23.944], [1.745, 9.044, 18.727], [0.113, 0.27, 23.561], [4.119, 0.274, 21.98], [9.314, 2.023, 23.935], [2.703, 2.023, 22.465], [7.95, 5.52, 22.452], [9.312, 5.526, 23.931], [6.509, 9.016, 23.98], [3.194, 7.597, 18.077], [1.256, 2.021, 23.988], [5.364, 0.267, 23.565], [4.116, 3.77, 21.981], [3.928, 3.957, 15.49], [2.983, 3.732, 18.331], [6.835, 3.768, 22.173], [4.356, 7.262, 19.76], [5.363, 7.268, 23.558], [5.78, 3.762, 18.296], [5.364, 3.769, 23.566], [7.951, 2.02, 22.458], [5.789, 0.418, 18.28], [0.216, 5.473, 19.989], [1.586, 3.771, 22.175], [2.933, 5.606, 20.131], [8.219, 2.002, 20.332], [9.363, 7.27, 21.969], [6.836, 0.269, 22.171], [0.277, 9.025, 20.149], [5.492, 8.996, 19.885], [6.944, 2.055, 18.761], [0.111, 3.771, 23.564], [7.018, 9.104, 18.464], [2.7, 5.523, 22.458], [1.255, 5.523, 23.982], [9.367, 0.275, 21.973], [8.276, 0.332, 18.304], [4.114, 7.268, 21.974], [6.508, 2.017, 23.984], [4.412, 0.279, 19.827], [1.263, 5.342, 16.288], [0.646, 7.304, 18.339], [9.622, 0.229, 19.829], [2.958, 2.025, 20.308], [4.792, 1.073, 15.071], [5.496, 5.51, 20.148], [0.256, 1.96, 20.132], [0.111, 7.27, 23.556], [8.252, 9.047, 20.259], [1.582, 7.271, 22.164], [4.066, 9.019, 23.93], [7.95, 9.02, 22.45], [6.981, 5.472, 18.753], [0.512, 3.646, 18.311], [6.834, 7.27, 22.163], [1.257, 9.018, 23.98], [9.656, 7.285, 19.841], [9.315, 9.021, 23.926], [4.064, 5.523, 23.936], [8.241, 3.753, 18.386], [7.113, 5.586, 12.753], [7.04, 1.439, 15.503], [9.836, 0.489, 13.602], [4.892, 7.771, 16.311], [8.431, 6.803, 16.031], [10.219, 4.043, 15.262], [6.522, 7.885, 11.801], [0.63, 4.9, 15.279], [9.254, 7.583, 15.768], [1.047, 5.407, 14.095], [10.348, 4.316, 11.848], [3.027, 0.267, 18.366], [6.813, 8.994, 16.464], [8.274, 7.234, 18.378], [5.907, 1.252, 15.284], [5.456, 7.457, 14.152], [9.47, 2.703, 13.44], [8.295, 9.78, 15.026], [3.116, 3.191, 15.784], [0.556, 0.23, 18.26]]}, "structure_after_r2SCAN": {"cell_angstrom": [10.5, 10.5, 29.0], "elements": "O O Si O O O O Si Si O O Si O O O Si O O Si Si Si O O Si O O O Si O O Si Si O O O O O Si Si O O O Si Si O O Si O O Si O O O O O O O O O Si O Si Si O O O O Si Si O O Si Hf O O O Hf Hf O O O Hf O Hf O Hf Hf O O Hf Hf O O O O Hf O O O O Hf Hf O Hf Hf O O O O O O O O O Hf Hf Hf Hf O O O O O Hf O O Hf O O O O Hf O O O Hf Hf O O O Hf O O O Ca O O Ca C O O C O O O O O O C O Ca Ca C O", "tags": "10001011101011000110110111110011001110110101000100010101111001010000100011221212111121222222212221121212211211221112122212211111111212221122122111111111111111111111", "positions_angstrom": [[8.572, 1.822, 10.975], [0.514, 7.755, 7.81], [7.578, 5.099, 5.849], [5.448, 2.96, 7.203], [0.18, 0.556, 10.877], [6.96, 9.418, 5.632], [9.249, 6.27, 12.921], [9.671, 4.332, 10.243], [3.448, 0.09, 9.257], [1.35, 4.02, 5.264], [1.474, 9.42, 12.494], [0.034, 3.964, 6.249], [10.315, 3.003, 9.531], [4.258, 9.121, 12.554], [3.249, 5.728, 5.495], [6.077, 6.374, 8.103], [7.47, 6.648, 5.275], [9.942, 5.806, 9.582], [9.742, 1.496, 9.907], [3.808, 7.034, 6.259], [7.198, 2.938, 11.208], [8.072, 4.186, 10.418], [5.039, 7.69, 5.43], [7.711, 9.109, 11.635], [1.229, 6.56, 11.689], [7.422, 9.98, 10.325], [6.234, 1.846, 10.288], [4.974, 4.961, 10.429], [6.71, 7.757, 7.536], [0.316, 5.029, 7.44], [6.302, 0.373, 9.562], [2.885, 9.365, 11.672], [4.504, 6.445, 7.633], [2.979, 3.756, 7.336], [7.528, 3.096, 12.812], [2.894, 0.222, 10.784], [7.99, 5.708, 15.352], [4.164, 3.02, 8.16], [0.17, 5.717, 12.564], [9.308, 8.977, 11.812], [4.05, 3.232, 5.012], [1.996, 6.128, 9.197], [5.555, 2.891, 5.597], [10.488, 10.078, 12.201], [9.461, 0.794, 8.443], [3.743, 1.508, 8.568], [9.966, 0.881, 6.913], [4.929, 9.984, 9.57], [0.534, 10.145, 6.601], [2.902, 4.169, 5.745], [2.411, 9.718, 8.34], [5.946, 6.028, 9.659], [6.595, 4.036, 5.085], [5.856, 4.135, 11.469], [0.008, 2.388, 6.637], [6.893, 9.578, 13.046], [5.961, 6.523, 17.694], [3.758, 5.752, 11.163], [2.883, 8.151, 10.609], [0.559, 6.25, 8.451], [9.084, 4.483, 5.683], [5.704, 8.369, 12.791], [1.488, 8.949, 7.254], [4.324, 3.905, 9.448], [8.576, 0.774, 6.103], [6.12, 1.372, 5.422], [6.996, 5.216, 7.384], [7.029, 0.372, 6.358], [2.471, 6.6, 10.67], [2.605, 8.134, 6.369], [6.599, 0.377, 7.982], [6.583, 7.89, 5.911], [1.887, 1.372, 18.172], [3.152, 8.397, 19.812], [6.694, 4.923, 23.453], [1.775, -0.325, 21.647], [4.534, 3.193, 19.301], [2.886, 8.422, 21.929], [8.411, 4.885, 19.817], [9.552, 3.174, 21.449], [5.677, 1.48, 19.641], [1.794, 4.798, 18.021], [2.212, 1.505, 15.722], [9.8, 3.125, 19.317], [4.251, 1.425, 23.418], [1.917, 8.449, 18.219], [0.299, -0.328, 23.034], [4.305, -0.324, 21.453], [9.5, 1.425, 23.409], [2.889, 1.425, 21.938], [8.136, 4.923, 21.925], [9.498, 4.928, 23.405], [6.695, 8.418, 23.454], [3.381, 7.029, 17.595], [1.442, 1.423, 23.461], [5.55, -0.33, 23.038], [4.302, 3.172, 21.454], [3.743, 2.984, 14.79], [3.174, 3.109, 17.81], [7.021, 3.171, 21.646], [4.536, 6.675, 19.268], [5.549, 6.67, 23.032], [5.955, 3.182, 17.769], [5.55, 3.171, 23.039], [8.137, 1.422, 21.931], [5.984, -0.212, 17.832], [0.402, 4.871, 19.513], [1.772, 3.173, 21.648], [3.134, 4.999, 19.631], [8.399, 1.38, 19.768], [9.549, 6.672, 21.442], [7.022, -0.328, 21.644], [0.45, 8.446, 19.626], [5.657, 8.391, 19.436], [7.109, 1.473, 18.211], [0.297, 3.173, 23.037], [7.168, 8.442, 18.02], [2.886, 4.925, 21.932], [1.441, 4.926, 23.455], [9.553, -0.323, 21.446], [8.502, -0.273, 17.662], [4.3, 6.67, 21.448], [6.694, 1.419, 23.458], [4.582, -0.309, 19.327], [1.743, 4.844, 15.894], [0.833, 6.691, 17.852], [9.796, -0.357, 19.281], [3.147, 1.418, 19.778], [4.889, 0.263, 14.981], [5.684, 4.924, 19.624], [0.434, 1.358, 19.589], [0.297, 6.672, 23.029], [8.433, 8.49, 19.728], [1.768, 6.673, 21.637], [4.252, 8.421, 23.404], [8.136, 8.422, 21.924], [7.16, 4.887, 18.243], [0.695, 3.073, 17.799], [7.02, 6.672, 21.636], [1.443, 8.42, 23.454], [9.857, 6.676, 19.333], [9.501, 8.424, 23.399], [4.25, 4.926, 23.409], [8.424, 3.175, 17.842], [7.169, 5.508, 12.811], [6.978, 1.148, 15.508], [9.946, 0.29, 13.54], [4.991, 7.382, 15.893], [8.758, 6.584, 15.426], [10.692, 3.666, 14.777], [6.714, 7.78, 11.564], [0.997, 4.617, 14.896], [9.575, 7.406, 15.437], [1.158, 5.476, 13.894], [10.427, 4.292, 11.734], [3.212, -0.343, 17.847], [7.003, 8.484, 16.029], [8.454, 6.624, 17.904], [5.925, 0.687, 15.253], [5.568, 7.13, 13.769], [9.577, 2.484, 13.156], [8.686, 9.738, 15.314], [2.983, 2.274, 15.287], [0.724, -0.375, 17.709]]}, "run_times": ["melt and quench of 2 cells with the learned potential PET-MAD, 64 runs (164 atoms): 2,156 to 4,932 s each on 4 vCPUs (AMD EPYC, Intel Xeon).", "r²SCAN relaxation, 125 runs (164 atoms): 141 to 1,114 s each on 16 vCPUs (AMD EPYC, Intel Xeon).", "HSE06 single point, 4 runs (164 atoms): 451 to 696 s each on 16 vCPUs (AMD EPYC)."]}